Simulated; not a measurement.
{"formula": "Ba4GeSiS8", "space_group": "Pmc2_1", "property": "Bader charges", "method": {"name": "r²SCAN+rVV10, with Bader's analysis of the density", "program": "our DFT code", "known_error": "In our tests on over 100 crystals, our DFT code's and VASP's mean charges of an element differed by 0.01 e in the median, and by about 0.3 e at most, in perchlorates, where our DFT code's match a calculation with all the electrons."}, "notes": ["Sites are numbered by element in the order of the structure's list, and are given only where an element's atoms differ by 0.05 e or more.", "A Bader charge is not an oxidation state: in a salt it's usually smaller, and in an alloy it also counts how the atoms share the space.", "Our own script averages the atoms' charges, and gives any maximum of the density on a bond between two like atoms of a non-metal or metalloid to those atoms.", "The remaining notes are on the crystal's structure and ground state.", "The gap in r²SCAN+rVV10 is typically 20 to 30% too narrow, by our tests."], "values": {"mean_charges_e": {"Ba": 1.53, "Ge": 1.43, "Si": 2.73, "S": -1.28}, "charges_of_unlike_sites_e": {"S1": -1.15, "S2": -1.12, "S3": -1.45, "S4": -1.45, "S5": -1.44, "S6": -1.11}, "mean_basin_volumes_Å3": {"Ba": 26.8, "Ge": 12.1, "Si": 5.3, "S": 30.6}}, "structure": {"cell": {"a": 6.797, "b": 12.151, "c": 8.944}, "sites": [["Ba", "2a", 0, 0.0796, 0], ["Ba", "2a", 0, 0.3285, 0.3545], ["Ba", "2b", 0.5, 0.1569, 0.6138], ["Ba", "2b", 0.5, 0.4207, 0.9607], ["Ge", "2a", 0, 0.3256, 0.7518], ["Si", "2b", 0.5, 0.1742, 0.2118], ["S", "2a", 0, 0.1539, 0.6685], ["S", "2a", 0, 0.3478, 0.9954], ["S", "2b", 0.5, 0.1542, 0.9765], ["S", "2b", 0.5, 0.3389, 0.2894], ["S", "4c", 0.2469, 0.1003, 0.3036], ["S", "4c", 0.2659, 0.3944, 0.6524]], "relaxed_in": "r²SCAN+rVV10", "starting_structure": "a calculated one from the Materials Project"}, "ground_state": {"method": "r²SCAN+rVV10", "program": "our DFT code", "energy_above_hull_meV_per_atom": 10, "magnetic_order": "none"}, "run_times": {"this_property": ["Our DFT code, r²SCAN+rVV10 single point with Bader charges (28 atoms, 48 k-points): 36 s on 16 vCPUs (AMD EPYC)."]}}